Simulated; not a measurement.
{"formula": "CsRbNaBi", "space_group": "P6_3mc", "property": "electric field gradients and quadrupole couplings", "method": {"name": "r²SCAN+rVV10", "program": "dft", "known_error": "In our tests on 74 crystals, 83 quadrupole couplings of various elements lay typically 10% from the measured ones, and within 25% four times in five, though small ones can be far off."}, "notes": ["The gradients are for atoms at rest. Vzz is the tensor's principal value of largest size. A coupling is the size of eQVzz/h, for the isotope's tabulated quadrupole moment Q (Stone, IAEA, INDC(NDS)-0833, 2021, and for Bi arXiv:2503.19488). The gradients are calculated with harder PAW data than usual, which can change the gradients at elements other than Bi by about a tenth.", "Spin–orbit coupling is left out, which can move the gradients at and beside Bi. In our tests it moved some heavy elements' by next to nothing, and Bi's in Bi₂Se₃ by over half.", "The remaining notes are on the crystal's structure and ground state.", "Without spin–orbit coupling, the gap in r²SCAN+rVV10 of a compound of Pb, Bi or Po can be far wider than the real one, as it is in PbTe and Bi₂Te₃.", "With spin–orbit coupling a gap in r²SCAN+rVV10 is usually too narrow, so it needn't be nearer the real one than the gap without."], "caution": "The crystal's structure or ground state is in some doubt; see the notes after the results.", "values": {"sites": {"Cs": {"Vzz_1e21_V_per_m2": -3.08, "asymmetry": 0.0, "isotope": "133Cs", "quadrupole_coupling_size_MHz": 0.256, "highest_NQR_line_MHz": 0.055}, "Rb": {"Vzz_1e21_V_per_m2": -0.62, "asymmetry": 0.0, "isotope": "87Rb", "quadrupole_coupling_size_MHz": 2.0, "highest_NQR_line_MHz": 1.0}, "Na": {"Vzz_1e21_V_per_m2": 1.64, "asymmetry": 0.0, "isotope": "23Na", "quadrupole_coupling_size_MHz": 4.14, "highest_NQR_line_MHz": 2.07}, "Bi": {"Vzz_1e21_V_per_m2": -4.74, "asymmetry": 0.0, "Vzz_axis": "along c", "isotope": "209Bi", "quadrupole_coupling_size_MHz": 48.4, "highest_NQR_line_MHz": 8.06}}}, "structure": {"cell": {"a": 5.825, "c": 12.158}, "sites": [["Cs", "2b", "1/3", "2/3", 0], ["Rb", "2b", "1/3", "2/3", 0.3278], ["Na", "2a", 0, 0, 0.1707], ["Bi", "2b", "1/3", "2/3", 0.6673]], "relaxed_in": "r²SCAN+rVV10", "starting_structure": "a calculated one from the Open Quantum Materials Database"}, "ground_state": {"method": "r²SCAN+rVV10", "program": "dft", "energy_above_hull_meV_per_atom": 10, "magnetic_order": "none"}, "notes_on_the_results": {"notes": ["By Löwdin's projections, Bi's p orbital along the axis of Vzz holds 1.45 electrons, and the two across it 1.44 each on average. These counts move charge from anions to cations, so they compare only between sites with like neighbours, and to about 0.03 electron. In our tests an imbalance of under 0.2 electron followed the gradient poorly.", "The remaining notes are on the crystal's structure and ground state.", "Another structure of this formula, one from OQMD in space group P-3m1, lies 6 meV per atom below the crystal."]}, "run_times": {"this_property": ["r²SCAN+rVV10 single point with electric field gradients (8 atoms, 147 k-points, 800 eV cutoff): 90 s on 4 vCPUs (Intel Xeon).", "r²SCAN+rVV10 single point (8 atoms, 147 k-points): 33 s on 4 vCPUs (Intel Xeon).", "Together these used 8.2 vCPU-minutes."]}}